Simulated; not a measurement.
{"formula": "Y2RhP", "space_group": "Amm2", "property": "electric field gradients and quadrupole couplings", "method": {"name": "r²SCAN", "program": "dft", "known_error": "In our tests on 74 crystals, 83 quadrupole couplings of various elements lay typically 10% from the measured ones, and within 25% four times in five, though small ones can be far off."}, "notes": ["The gradients are for atoms at rest. Vzz is the tensor's principal value of largest size. A site's number counts its element's sites in the structure's order."], "caution": "Some of these results are doubtful; see the notes after them.", "structure": {"cell": {"a": 4.175, "b": 3.812, "c": 10.547}, "sites": [["Y", "2a", 0, 0, 0], ["Y", "2b", 0.5, 0, 0.2764], ["Rh", "2a", 0, 0, 0.7212], ["P", "2b", 0.5, 0, 0.5586]], "relaxed_in": "r²SCAN", "starting_structure": "a calculated one from the Alexandria database"}, "values": {"sites": {"Y1": {"Vzz_1e21_V_per_m2": -2.65, "asymmetry": 0.17}, "Y2": {"Vzz_1e21_V_per_m2": -2.83, "asymmetry": 0.83}, "Rh": {"Vzz_1e21_V_per_m2": 10.2, "asymmetry": 0.08}, "P": {"Vzz_1e21_V_per_m2": -2.95, "asymmetry": 0.21, "Vzz_axis": "along b"}}}, "ground_state": {"method": "r²SCAN", "program": "dft", "energy_above_hull_meV_per_atom": 95, "magnetic_order": "none"}, "notes_on_the_results": {"notes": ["By Löwdin's projections, P's p orbital along the axis of Vzz holds 1.38 electrons, and the two across it 1.32 each on average. These counts move charge from anions to cations, so they compare only between sites with like neighbours, and to about 0.03 electron. In our tests an imbalance of under 0.2 electron followed the gradient poorly.", "At Y1, Y2 and Rh, a coarser mesh of k-points may change the gradient by up to a quarter, or by 0.04 × 10²¹ V/m² where it is small.", "Where the asymmetry is near 1, Vzz's sign and axis say little.", "The remaining notes are on the crystal's structure and ground state.", "The ground state's bands, in r²SCAN, touch or overlap only slightly, and that functional can close a real gap."]}, "run_times": {"this_property": ["r²SCAN single point with electric field gradients, 2 runs (4 atoms): 13 s (4,860 k-points) and 57 s (12,160 k-points) on 16 vCPUs (Intel Xeon).", "r²SCAN single point (4 atoms, 2,560 k-points): 55 s on 4 vCPUs (Intel Xeon).", "Together these used 22 vCPU-minutes."]}}